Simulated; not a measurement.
{"material": "amorphous Ta₄₈Ti₂₇La₂₅ oxide", "nominal_atomic_percent": {"La": 8.03, "O": 67.9, "Ta": 15.41, "Ti": 8.67}, "how_its_cells_were_made": "The learned potential PET-MAD-S 1.6 cooled 6 melts of about 102 atoms (starting temperature 4000 to 4400 K) at 88 to 97 K/ps, with its pressure corrected to DFT's, to 45% of their starting temperature, and then to 300 K in a few ps. VASP, in r²SCAN+rVV10 without spin, then relaxed each glass's atoms and volume at 0 K. Springs kept the hot anions from pairing. So fast a quench leaves more disorder than a real glass has, and the composition may really crystallise or unmix.", "cell": "Number 4 of 6. One cell's values scatter about the glass's.", "atoms_in_the_cell": {"La": 8, "O": 68, "Ta": 16, "Ti": 8}, "structure": {"method": "A learned potential's quench, last relaxed in r²SCAN+rVV10 by our DFT code.", "cubic_cell_side_angstrom": 11.113, "positions_angstrom": {"La": [[8.94, 5.3, 6.37], [4.05, 5.95, 1.19], [10.41, 8.25, 8.24], [2.06, 2.43, 0.12], [1.87, 9.87, 2.18], [4.52, 4.03, 8.44], [7.63, 0.37, 2.75], [7.3, 8.72, 5.58]], "O": [[6.12, 1.36, 0.96], [8.27, 2.86, 10.76], [1.02, 6.3, 4.62], [4.05, 7.92, 8.05], [2.48, 5.39, 8.16], [1.94, 4.7, 10.55], [0.25, 5.26, 7.06], [8.59, 9.93, 7.25], [6.49, 2.87, 9.21], [3.83, 8.5, 2.08], [10.74, 4.19, 0.55], [0.32, 3.72, 3.71], [8.89, 3.78, 8.09], [4.96, 2.75, 6.66], [1.84, 7.63, 6.5], [2.22, 9.34, 4.65], [8.57, 6.3, 2.28], [8.38, 6.98, 8.11], [5.41, 0.05, 9.32], [6.55, 1.62, 4.39], [10.55, 1.6, 10.21], [5.87, 10.5, 6.55], [6.56, 8.81, 8.52], [7.17, 1.32, 7.29], [0.02, 8.72, 3.24], [8.56, 4.27, 4.3], [2.92, 3.68, 2.18], [4.87, 8.04, 5.31], [0.08, 9.98, 5.97], [5.01, 7.31, 10.43], [8.63, 10.36, 4.68], [1.21, 0.63, 3.86], [3.48, 6.0, 3.64], [9.91, 1.44, 4.94], [10.63, 7.4, 0.89], [2.0, 0.81, 9.38], [10.98, 10.52, 8.87], [7.79, 8.88, 1.91], [1.6, 8.53, 9.07], [5.91, 6.84, 2.64], [5.18, 4.57, 10.84], [5.67, 4.52, 3.97], [3.81, 0.76, 5.1], [4.39, 2.19, 10.57], [6.1, 5.67, 8.18], [3.41, 9.78, 10.44], [1.26, 1.24, 6.69], [6.0, 9.83, 3.67], [0.9, 3.05, 8.74], [4.05, 5.68, 6.27], [9.19, 0.4, 0.92], [7.67, 6.68, 10.83], [3.19, 0.47, 1.11], [9.8, 1.31, 7.54], [6.99, 3.98, 1.65], [0.39, 1.71, 1.62], [2.3, 7.15, 11.11], [2.32, 4.09, 5.28], [1.41, 5.85, 2.07], [8.22, 0.32, 9.49], [0.52, 10.23, 0.21], [5.77, 10.01, 0.82], [2.94, 10.21, 7.03], [9.25, 2.34, 2.5], [9.97, 7.61, 5.83], [7.05, 6.38, 5.01], [9.19, 8.98, 10.48], [10.99, 6.16, 9.64]], "Ta": [[2.14, 0.05, 5.54], [4.7, 0.28, 11.11], [2.0, 4.65, 3.43], [9.86, 2.51, 0.65], [5.58, 1.24, 5.85], [1.97, 5.65, 6.28], [6.91, 10.69, 8.28], [7.38, 5.05, 3.17], [5.04, 6.13, 4.76], [6.76, 7.04, 9.17], [5.66, 8.75, 2.25], [6.27, 3.07, 0.02], [8.75, 7.63, 0.93], [0.44, 8.19, 4.91], [10.92, 1.97, 3.49], [0.71, 6.03, 0.33]], "Ti": [[3.49, 8.58, 6.5], [0.36, 1.33, 8.32], [8.25, 2.29, 8.67], [1.54, 10.22, 9.82], [0.88, 4.81, 8.84], [9.77, 10.72, 10.55], [9.64, 11.04, 6.06], [3.4, 8.06, 9.78]]}}, "density": {"method": "The volume that VASP's r²SCAN+rVV10 gave after the learned potential's quench.", "known_error": "It was 4% from the measured density (root mean square) in 45 oxide glasses and dense films.", "g_per_cm3": 6.63}, "thermal_conductivity": {"method": "Calculated by the harmonic theory of Allen and Feldman, in r²SCAN+rVV10 without spin, by our plane-wave PAW DFT code. That relaxed the cell's atoms again at its volume, to 0.003 eV/Å, and found its force constants by perturbation theory, at 500 eV and Γ. They were interpolated to 4×4×4 wavevectors, with the long-ranged forces of the Born charges. A mode's diffusivity sums its couplings to the others by the heat flux, and we gave that sum's delta function a Gaussian's standard deviation of 1.1 meV, which is four spacings of the lower half of the modes. The modes have Bose–Einstein statistics, and the structure is frozen at every temperature. Anharmonicity, the long free paths of sound waves, any electrons' heat and a film's interfaces are left out.", "known_error": "It usually reads low, and it failed its check on films. For about 55 bulk oxide glasses at room temperature, it gave a median 0.8 of the measured value, and 0.65 to 1.1 for eight in ten. About a quarter of those were measured as diffusivities, which we multiplied by our own heat capacities. For 19 oxide and nitride films the median was 0.8 too, but that range was 0.5 to 1.6, and it predicted the changes between one laboratory's films no better than assuming none. In–Zn and In–Ga–Zn oxides read 0.45 to 0.75, and no oxide of Hf or Zr could be checked. Other temperatures are nearly unchecked, and the cold values can be much lower still, as Si₃N₄'s was at 100 K.", "at_300_k_w_per_m_k": 0.696, "along_x_y_and_z_at_300_k_w_per_m_k": [0.682, 0.704, 0.702], "by_temperature_w_per_m_k": {"100 K": 0.36, "150 K": 0.484, "200 K": 0.576, "250 K": 0.645, "300 K": 0.696, "400 K": 0.762, "500 K": 0.801, "600 K": 0.824}}, "dielectric_response": {"method": "Perturbation theory in r²SCAN+rVV10 by our DFT code, on a shifted 2×2×2 mesh, with the ions' part from the harmonic modes at Γ. One soft mode can dominate that part in a cell.", "known_error": "These weren't themselves checked against measurements. In 356 oxide cells both constants were a median 2% above those of a method in VASP, whose static constant erred by about 25% against measured oxides. That one was 1.6 to 1.8 times too high for five of nine films with much La or Zr, and only 0.4 to 0.6 of the four highest measured constants, those of Nb₂O₅, SrTa₂O₆, LaLuO₃ and a bismuth borate.", "electronic_dielectric_constant": 4.42, "static_dielectric_constant": 25.0, "mean_born_charges_e": {"La": 4.49, "O": -2.5, "Ta": 5.98, "Ti": 4.83}}, "run_times": ["r²SCAN+rVV10 relaxation, perturbation theory with a field and Allen–Feldman sums in our DFT code (100 atoms): 541 s on 16 vCPUs (AMD EPYC)."]}